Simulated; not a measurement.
{"formula": "Mg10Si3O14(OH)4", "space_group": "Pnnm", "property": "the elastic constants, and the bulk, shear and Young's moduli", "method": {"name": "small strains, starting from the crystal as relaxed in r²SCAN", "program": "our DFT code", "run_in": "r²SCAN", "as_run": ["Our DFT code strained the relaxed crystal, in r²SCAN."], "in_general": "The cell is strained slightly along each independent direction, its atoms are relaxed, and the elastic constants are read from the stresses, in the ground state's own method and magnetic order. The moduli are Hill's means for a dense polycrystal at 0 K. They say how a perfect crystal gives at first, and nothing of when it yields or breaks. Our DFT code, VASP or ABINIT gives the forces and stresses, and our own scripts fit the constants to them. Outside our DFT code they also relax the atoms, and they correct VASP's stress for its cutoff."}, "notes": ["Our DFT code strained the relaxed crystal, in r²SCAN."], "structure": {"cell": {"a": 5.098, "b": 13.978, "c": 8.719}, "sites": [["Mg", "4e", 0, 0, 0.3417], ["Mg", "4f", 0, 0.5, 0.3215], ["Mg", "4g", 0.3316, 0.1738, 0], ["Mg", "8h", 0.1577, 0.8234, 0.176], ["H", "8h", 0.0783, 0.1914, 0.3976], ["Si", "2a", 0, 0, 0], ["Si", "4g", 0.0145, 0.3763, 0], ["O", "4g", 0.0076, 0.2586, 0], ["O", "4g", 0.2929, 0.5857, 0], ["O", "4g", 0.3043, 0.921, 0], ["O", "8h", 0.0182, 0.2475, 0.3413], ["O", "8h", 0.1447, 0.0733, 0.1452], ["O", "8h", 0.1682, 0.4135, 0.1565]], "relaxed_in": "r²SCAN", "starting_structure": "a published one from the Crystallography Open Database, whose coordinates are uncertain"}, "values": {"bulk_modulus_in_GPa": 152, "shear_modulus_in_GPa": 99, "Young's_modulus_in_GPa": 245}, "notes_on_the_results": {"notes": ["Elastic constants in GPa (atoms relaxed under strains of about 1%, x along a and y in the plane of a and b): C₁₁ = 282, C₁₂ = 69.2, C₁₃ = 95.3, C₂₂ = 312, C₂₃ = 76.6, C₃₃ = 291, C₄₄ = 92.6, C₅₅ = 99.9, C₆₆ = 92.3.", "A polycrystal, by Hill's mean: bulk modulus 152 GPa, shear modulus 99.5 GPa, Young's modulus 245 GPa, Poisson's ratio 0.23."]}, "run_times": {"this_calculation": ["Our DFT code, r²SCAN relaxation in a fixed cell for the elastic constants, 7 runs (70 atoms, 36 k-points): from 16 s (1 step) to 60 s (5 steps) on 16 vCPUs, summing to 4.7 min."]}}